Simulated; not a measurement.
{"series": "Cl, at the dangling bond that H106 leaves in a stack of SiO₂ on Si(001) (model 3), and in stacks of the same bonding, by the channel's share of Ge", "what_changes": "the channel's share of Ge", "about": "These values are gathered from the members' own records, and the series may have further members that aren't given here. A pair of members is compared in the methods that have both. The methods disagree on it if two put it in opposite orders, each by more than any stated margin, and it's otherwise too close to tell if one is within that margin. Signs are counted likewise. A percentage is null where the mean size is within the margin. Agreement between methods doesn't show that they're right.", "quantities": [{"quantity": "the binding energy against the free atoms or radicals, in eV, with the Fermi level at mid-gap in the material that each member names", "methods_and_checks": [{"for": ["0%: a dangling bond on Si, backed by three Si (a centre of the Pb family), with Si"], "about": "Plane-wave PAW DFT, with waves that fade out about a cutoff of 510 eV and end at 561, the one k-point (¼, ¼, ¼) and 0.01 eV of Gaussian smearing. The meta-GGA r²SCAN and the screened hybrid HSE06 each relaxed all the atoms, at a fixed lattice. The learned potential PET-MAD proposed the forms. Each defect is in its lowest held charge, and a group such as OH is whole unless a note says otherwise. A layer's band edges are calculated apart, in the same functional on a k-mesh, and lined up by the potential at its inner atoms. They are the bulk material's, and lack a thin layer's confinement, though a monolayer's are those of the lone sheet. A crystal's have r²SCAN's shift from spin–orbit coupling, which nothing else has, and a glass's lie in the tails of its bands. Against 10 measured activation energies of H₂'s reaction with dangling bonds and of the H's loss, with zero-point terms, HSE06 was 0.35 eV off on average (16% of their size). That missed our marks, but beat predicting no change between like cases. The others' mean misses were: HISS 0.36 eV (17%), r²SCAN 0.39 eV (18%). At the Si and Ge of a channel, its barriers counted from H₂ in the gas were on average 0.33 eV too low (21%), and its energies to free an H atom 0.48 eV too high (18%). Some of the measured barriers count from H₂ dissolved in the oxide, which could move that first error by 0.1 eV (6%) either way. Those are all in Si, SiGe, SiC or SiO₂, and no other material's, passivant's or step's energy was checked. r²SCAN's anharmonic X–H stretches were on average 2.6% from 12 measured ones, some of them on free surfaces. That failed our check, as it did no better between like cases than predicting no change. Against 10 measured levels of dangling bonds at Si and SiC under SiO₂, HSE06 was 0.58 eV off on average (28% of the gap). That failed our check, as it did no better between like cases than predicting no change. On Si its +1/0 levels were on average 0.31 eV too low (28%), and its 0/−1 levels 0.13 eV too high (12%). On SiC those of a C adatom over a second-layer C, which may not be the measured centre, were 2.01 eV too high (62%). Against 46 measured levels of main-group defects in bulk crystals, placed in the middle of such stacks' channels, HSE06 gave a value for 43, and was 0.13 eV off on average (7% of the gap). That missed our marks, but beat predicting no change between like cases. Against 24 measured levels of transition metals placed likewise, HSE06 was 0.18 eV off on average (13% of the gap). That passed our check. Against 9 measured levels in insulators, which are less surely assigned, HSE06 gave a value for 7, and was 0.54 eV off on average (8% of the insulator's calculated gap), mostly too low. That missed our marks, but beat predicting no change between like cases. Against 36 measured valence offsets at insulators, HSE06 was 0.73 eV off on average (36% of their size), mostly too low. That missed our marks, but beat predicting no change between like cases. HSE06's isotropic hyperfine couplings were a median of 22% from 9 measured ones. That missed our marks, but beat predicting no change between like cases. For SiO₂ on Si(001) (model 3), the HSE06 barrier for holes from Si into amorphous SiO₂, as a mean over its interfaces, is 0.69 eV (15%) under the median of 4 laboratories' measurements. For SiO₂ on Si(001) (model 3), the HSE06 barrier for electrons from the valence edge of Si into amorphous SiO₂, as a mean over its interfaces, is 0.55 eV (13%) under the median of 2 laboratories' measurements. On SiO₂ on Si(001) (model 3): The disorder of so small a cell leaves a built-in field of about 0.5 V/nm in the film, in HSE06, which shifts its levels with depth."}, {"for": ["25%: a dangling bond on Si, backed by two Si and one Ge (a centre of the Pb family), with Si₀.₇₅Ge₀.₂₅"], "about": "Plane-wave PAW DFT, with waves that fade out about a cutoff of 510 eV and end at 561, the one k-point (¼, ¼, ¼) and 0.01 eV of Gaussian smearing. The meta-GGA r²SCAN and the screened hybrid HSE06 each relaxed all the atoms, at a fixed lattice. The learned potential PET-MAD proposed the forms. Each defect is in its lowest held charge, and a group such as OH is whole unless a note says otherwise. A layer's band edges are calculated apart, in the same functional on a k-mesh, and lined up by the potential at its inner atoms. They are the bulk material's, and lack a thin layer's confinement, though a monolayer's are those of the lone sheet. A crystal's have r²SCAN's shift from spin–orbit coupling, which nothing else has, and a glass's lie in the tails of its bands. Against 10 measured activation energies of H₂'s reaction with dangling bonds and of the H's loss, with zero-point terms, HSE06 was 0.35 eV off on average (16% of their size). That missed our marks, but beat predicting no change between like cases. The others' mean misses were: HISS 0.36 eV (17%), r²SCAN 0.39 eV (18%). At the Si and Ge of a channel, its barriers counted from H₂ in the gas were on average 0.33 eV too low (21%), and its energies to free an H atom 0.48 eV too high (18%). Some of the measured barriers count from H₂ dissolved in the oxide, which could move that first error by 0.1 eV (6%) either way. Those are all in Si, SiGe, SiC or SiO₂, and no other material's, passivant's or step's energy was checked. r²SCAN's anharmonic X–H stretches were on average 2.6% from 12 measured ones, some of them on free surfaces. That failed our check, as it did no better between like cases than predicting no change. Against 10 measured levels of dangling bonds at Si and SiC under SiO₂, HSE06 was 0.58 eV off on average (28% of the gap). That failed our check, as it did no better between like cases than predicting no change. On Si its +1/0 levels were on average 0.31 eV too low (28%), and its 0/−1 levels 0.13 eV too high (12%). On SiC those of a C adatom over a second-layer C, which may not be the measured centre, were 2.01 eV too high (62%). Against 46 measured levels of main-group defects in bulk crystals, placed in the middle of such stacks' channels, HSE06 gave a value for 43, and was 0.13 eV off on average (7% of the gap). That missed our marks, but beat predicting no change between like cases. Against 24 measured levels of transition metals placed likewise, HSE06 was 0.18 eV off on average (13% of the gap). That passed our check. Against 9 measured levels in insulators, which are less surely assigned, HSE06 gave a value for 7, and was 0.54 eV off on average (8% of the insulator's calculated gap), mostly too low. That missed our marks, but beat predicting no change between like cases. Against 36 measured valence offsets at insulators, HSE06 was 0.73 eV off on average (36% of their size), mostly too low. That missed our marks, but beat predicting no change between like cases. HSE06's isotropic hyperfine couplings were a median of 22% from 9 measured ones. That missed our marks, but beat predicting no change between like cases. On SiO₂ on strained Si₀.₇₅Ge₀.₂₅(001): The disorder of so small a cell leaves a built-in field of about 0.5 V/nm in the film, in HSE06, which shifts its levels with depth. The alloy's order has two planes of pure Si and two of half Ge in turn, which a trend with depth will follow. The three planes beside interface 2 have no Ge."}, {"for": ["50%: a dangling bond on Si, backed by two Si and one Ge (a centre of the Pb family), with Si₀.₅Ge₀.₅"], "about": "Plane-wave PAW DFT, with waves that fade out about a cutoff of 510 eV and end at 561, the one k-point (¼, ¼, ¼) and 0.01 eV of Gaussian smearing. The meta-GGA r²SCAN and the screened hybrid HSE06 each relaxed all the atoms, at a fixed lattice. The learned potential PET-MAD proposed the forms. Each defect is in its lowest held charge, and a group such as OH is whole unless a note says otherwise. A layer's band edges are calculated apart, in the same functional on a k-mesh, and lined up by the potential at its inner atoms. They are the bulk material's, and lack a thin layer's confinement, though a monolayer's are those of the lone sheet. A crystal's have r²SCAN's shift from spin–orbit coupling, which nothing else has, and a glass's lie in the tails of its bands. Against 10 measured activation energies of H₂'s reaction with dangling bonds and of the H's loss, with zero-point terms, HSE06 was 0.35 eV off on average (16% of their size). That missed our marks, but beat predicting no change between like cases. The others' mean misses were: HISS 0.36 eV (17%), r²SCAN 0.39 eV (18%). At the Si and Ge of a channel, its barriers counted from H₂ in the gas were on average 0.33 eV too low (21%), and its energies to free an H atom 0.48 eV too high (18%). Some of the measured barriers count from H₂ dissolved in the oxide, which could move that first error by 0.1 eV (6%) either way. Those are all in Si, SiGe, SiC or SiO₂, and no other material's, passivant's or step's energy was checked. r²SCAN's anharmonic X–H stretches were on average 2.6% from 12 measured ones, some of them on free surfaces. That failed our check, as it did no better between like cases than predicting no change. Against 10 measured levels of dangling bonds at Si and SiC under SiO₂, HSE06 was 0.58 eV off on average (28% of the gap). That failed our check, as it did no better between like cases than predicting no change. On Si its +1/0 levels were on average 0.31 eV too low (28%), and its 0/−1 levels 0.13 eV too high (12%). On SiC those of a C adatom over a second-layer C, which may not be the measured centre, were 2.01 eV too high (62%). Against 46 measured levels of main-group defects in bulk crystals, placed in the middle of such stacks' channels, HSE06 gave a value for 43, and was 0.13 eV off on average (7% of the gap). That missed our marks, but beat predicting no change between like cases. Against 24 measured levels of transition metals placed likewise, HSE06 was 0.18 eV off on average (13% of the gap). That passed our check. Against 9 measured levels in insulators, which are less surely assigned, HSE06 gave a value for 7, and was 0.54 eV off on average (8% of the insulator's calculated gap), mostly too low. That missed our marks, but beat predicting no change between like cases. Against 36 measured valence offsets at insulators, HSE06 was 0.73 eV off on average (36% of their size), mostly too low. That missed our marks, but beat predicting no change between like cases. HSE06's isotropic hyperfine couplings were a median of 22% from 9 measured ones. That missed our marks, but beat predicting no change between like cases. For SiO₂ on strained Si₀.₅Ge₀.₅(001), the HSE06 barrier for electrons from Si₀.₅Ge₀.₅ into amorphous SiO₂, as a mean over its interfaces, is 0.70 eV (23%) under one laboratory's measurement. On SiO₂ on strained Si₀.₅Ge₀.₅(001): The disorder of so small a cell leaves a built-in field of about 0.5 V/nm in the film, in HSE06, which shifts its levels with depth."}], "members": [{"member": "0%: a dangling bond on Si, backed by three Si (a centre of the Pb family), with Si", "note": "The stack was built round an H atom at this site, so a larger passivant may have less room than one that was there as the insulator grew.", "HSE06": 3.82, "HISS": 3.86, "r²SCAN": 3.96}, {"member": "25%: a dangling bond on Si, backed by two Si and one Ge (a centre of the Pb family), with Si₀.₇₅Ge₀.₂₅", "note": "The stack was built round an H atom at this site, so a larger passivant may have less room than one that was there as the insulator grew.", "HSE06": 3.81, "HISS": 3.87, "r²SCAN": 3.97}, {"member": "50%: a dangling bond on Si, backed by two Si and one Ge (a centre of the Pb family), with Si₀.₅Ge₀.₅", "note": "At mid-gap HSE06 has the charge −1 when bare, and 0 with the passivant. The stack was built round an H atom at this site, so a larger passivant may have less room than one that was there as the insulator grew.", "HSE06": 3.74, "HISS": 3.86, "r²SCAN": 3.84}], "agreement": {"margin": 0.05, "all methods": {"on_each_member's_sign": {"agree": 3, "disagree": 0}, "on_each_pair's_order": {"agree": 0, "disagree": 0, "too_close_to_tell": 3}}, "HISS against HSE06": {"on_each_member's_sign": {"agree": 3, "disagree": 0}, "on_each_pair's_order": {"agree": 0, "disagree": 0, "too_close_to_tell": 3}, "mean_difference": 0.0733, "mean_absolute_difference_as_percent_of_the_mean_size": 1.9, "mean_absolute_difference_in_changes_between_members_as_percent_of_their_mean_size": 100.0}, "r²SCAN against HSE06": {"on_each_member's_sign": {"agree": 3, "disagree": 0}, "on_each_pair's_order": {"agree": 2, "disagree": 0, "too_close_to_tell": 1}, "mean_difference": 0.133, "mean_absolute_difference_as_percent_of_the_mean_size": 3.5, "mean_absolute_difference_in_changes_between_members_as_percent_of_their_mean_size": 75.0}}}, {"quantity": "the energy that passivation takes up, in eV, with atoms exchanged with their elements and the Fermi level at mid-gap in the material that each member names", "methods_and_checks": [{"for": ["0%: a dangling bond on Si, backed by three Si (a centre of the Pb family), with Si"], "about": "Plane-wave PAW DFT, with waves that fade out about a cutoff of 510 eV and end at 561, the one k-point (¼, ¼, ¼) and 0.01 eV of Gaussian smearing. The meta-GGA r²SCAN and the screened hybrid HSE06 each relaxed all the atoms, at a fixed lattice. The learned potential PET-MAD proposed the forms. Each defect is in its lowest held charge, and a group such as OH is whole unless a note says otherwise. A layer's band edges are calculated apart, in the same functional on a k-mesh, and lined up by the potential at its inner atoms. They are the bulk material's, and lack a thin layer's confinement, though a monolayer's are those of the lone sheet. A crystal's have r²SCAN's shift from spin–orbit coupling, which nothing else has, and a glass's lie in the tails of its bands. Against 10 measured activation energies of H₂'s reaction with dangling bonds and of the H's loss, with zero-point terms, HSE06 was 0.35 eV off on average (16% of their size). That missed our marks, but beat predicting no change between like cases. The others' mean misses were: HISS 0.36 eV (17%), r²SCAN 0.39 eV (18%). At the Si and Ge of a channel, its barriers counted from H₂ in the gas were on average 0.33 eV too low (21%), and its energies to free an H atom 0.48 eV too high (18%). Some of the measured barriers count from H₂ dissolved in the oxide, which could move that first error by 0.1 eV (6%) either way. Those are all in Si, SiGe, SiC or SiO₂, and no other material's, passivant's or step's energy was checked. r²SCAN's anharmonic X–H stretches were on average 2.6% from 12 measured ones, some of them on free surfaces. That failed our check, as it did no better between like cases than predicting no change. Against 10 measured levels of dangling bonds at Si and SiC under SiO₂, HSE06 was 0.58 eV off on average (28% of the gap). That failed our check, as it did no better between like cases than predicting no change. On Si its +1/0 levels were on average 0.31 eV too low (28%), and its 0/−1 levels 0.13 eV too high (12%). On SiC those of a C adatom over a second-layer C, which may not be the measured centre, were 2.01 eV too high (62%). Against 46 measured levels of main-group defects in bulk crystals, placed in the middle of such stacks' channels, HSE06 gave a value for 43, and was 0.13 eV off on average (7% of the gap). That missed our marks, but beat predicting no change between like cases. Against 24 measured levels of transition metals placed likewise, HSE06 was 0.18 eV off on average (13% of the gap). That passed our check. Against 9 measured levels in insulators, which are less surely assigned, HSE06 gave a value for 7, and was 0.54 eV off on average (8% of the insulator's calculated gap), mostly too low. That missed our marks, but beat predicting no change between like cases. Against 36 measured valence offsets at insulators, HSE06 was 0.73 eV off on average (36% of their size), mostly too low. That missed our marks, but beat predicting no change between like cases. HSE06's isotropic hyperfine couplings were a median of 22% from 9 measured ones. That missed our marks, but beat predicting no change between like cases. For SiO₂ on Si(001) (model 3), the HSE06 barrier for holes from Si into amorphous SiO₂, as a mean over its interfaces, is 0.69 eV (15%) under the median of 4 laboratories' measurements. For SiO₂ on Si(001) (model 3), the HSE06 barrier for electrons from the valence edge of Si into amorphous SiO₂, as a mean over its interfaces, is 0.55 eV (13%) under the median of 2 laboratories' measurements. On SiO₂ on Si(001) (model 3): The disorder of so small a cell leaves a built-in field of about 0.5 V/nm in the film, in HSE06, which shifts its levels with depth."}, {"for": ["25%: a dangling bond on Si, backed by two Si and one Ge (a centre of the Pb family), with Si₀.₇₅Ge₀.₂₅"], "about": "Plane-wave PAW DFT, with waves that fade out about a cutoff of 510 eV and end at 561, the one k-point (¼, ¼, ¼) and 0.01 eV of Gaussian smearing. The meta-GGA r²SCAN and the screened hybrid HSE06 each relaxed all the atoms, at a fixed lattice. The learned potential PET-MAD proposed the forms. Each defect is in its lowest held charge, and a group such as OH is whole unless a note says otherwise. A layer's band edges are calculated apart, in the same functional on a k-mesh, and lined up by the potential at its inner atoms. They are the bulk material's, and lack a thin layer's confinement, though a monolayer's are those of the lone sheet. A crystal's have r²SCAN's shift from spin–orbit coupling, which nothing else has, and a glass's lie in the tails of its bands. Against 10 measured activation energies of H₂'s reaction with dangling bonds and of the H's loss, with zero-point terms, HSE06 was 0.35 eV off on average (16% of their size). That missed our marks, but beat predicting no change between like cases. The others' mean misses were: HISS 0.36 eV (17%), r²SCAN 0.39 eV (18%). At the Si and Ge of a channel, its barriers counted from H₂ in the gas were on average 0.33 eV too low (21%), and its energies to free an H atom 0.48 eV too high (18%). Some of the measured barriers count from H₂ dissolved in the oxide, which could move that first error by 0.1 eV (6%) either way. Those are all in Si, SiGe, SiC or SiO₂, and no other material's, passivant's or step's energy was checked. r²SCAN's anharmonic X–H stretches were on average 2.6% from 12 measured ones, some of them on free surfaces. That failed our check, as it did no better between like cases than predicting no change. Against 10 measured levels of dangling bonds at Si and SiC under SiO₂, HSE06 was 0.58 eV off on average (28% of the gap). That failed our check, as it did no better between like cases than predicting no change. On Si its +1/0 levels were on average 0.31 eV too low (28%), and its 0/−1 levels 0.13 eV too high (12%). On SiC those of a C adatom over a second-layer C, which may not be the measured centre, were 2.01 eV too high (62%). Against 46 measured levels of main-group defects in bulk crystals, placed in the middle of such stacks' channels, HSE06 gave a value for 43, and was 0.13 eV off on average (7% of the gap). That missed our marks, but beat predicting no change between like cases. Against 24 measured levels of transition metals placed likewise, HSE06 was 0.18 eV off on average (13% of the gap). That passed our check. Against 9 measured levels in insulators, which are less surely assigned, HSE06 gave a value for 7, and was 0.54 eV off on average (8% of the insulator's calculated gap), mostly too low. That missed our marks, but beat predicting no change between like cases. Against 36 measured valence offsets at insulators, HSE06 was 0.73 eV off on average (36% of their size), mostly too low. That missed our marks, but beat predicting no change between like cases. HSE06's isotropic hyperfine couplings were a median of 22% from 9 measured ones. That missed our marks, but beat predicting no change between like cases. On SiO₂ on strained Si₀.₇₅Ge₀.₂₅(001): The disorder of so small a cell leaves a built-in field of about 0.5 V/nm in the film, in HSE06, which shifts its levels with depth. The alloy's order has two planes of pure Si and two of half Ge in turn, which a trend with depth will follow. The three planes beside interface 2 have no Ge."}, {"for": ["50%: a dangling bond on Si, backed by two Si and one Ge (a centre of the Pb family), with Si₀.₅Ge₀.₅"], "about": "Plane-wave PAW DFT, with waves that fade out about a cutoff of 510 eV and end at 561, the one k-point (¼, ¼, ¼) and 0.01 eV of Gaussian smearing. The meta-GGA r²SCAN and the screened hybrid HSE06 each relaxed all the atoms, at a fixed lattice. The learned potential PET-MAD proposed the forms. Each defect is in its lowest held charge, and a group such as OH is whole unless a note says otherwise. A layer's band edges are calculated apart, in the same functional on a k-mesh, and lined up by the potential at its inner atoms. They are the bulk material's, and lack a thin layer's confinement, though a monolayer's are those of the lone sheet. A crystal's have r²SCAN's shift from spin–orbit coupling, which nothing else has, and a glass's lie in the tails of its bands. Against 10 measured activation energies of H₂'s reaction with dangling bonds and of the H's loss, with zero-point terms, HSE06 was 0.35 eV off on average (16% of their size). That missed our marks, but beat predicting no change between like cases. The others' mean misses were: HISS 0.36 eV (17%), r²SCAN 0.39 eV (18%). At the Si and Ge of a channel, its barriers counted from H₂ in the gas were on average 0.33 eV too low (21%), and its energies to free an H atom 0.48 eV too high (18%). Some of the measured barriers count from H₂ dissolved in the oxide, which could move that first error by 0.1 eV (6%) either way. Those are all in Si, SiGe, SiC or SiO₂, and no other material's, passivant's or step's energy was checked. r²SCAN's anharmonic X–H stretches were on average 2.6% from 12 measured ones, some of them on free surfaces. That failed our check, as it did no better between like cases than predicting no change. Against 10 measured levels of dangling bonds at Si and SiC under SiO₂, HSE06 was 0.58 eV off on average (28% of the gap). That failed our check, as it did no better between like cases than predicting no change. On Si its +1/0 levels were on average 0.31 eV too low (28%), and its 0/−1 levels 0.13 eV too high (12%). On SiC those of a C adatom over a second-layer C, which may not be the measured centre, were 2.01 eV too high (62%). Against 46 measured levels of main-group defects in bulk crystals, placed in the middle of such stacks' channels, HSE06 gave a value for 43, and was 0.13 eV off on average (7% of the gap). That missed our marks, but beat predicting no change between like cases. Against 24 measured levels of transition metals placed likewise, HSE06 was 0.18 eV off on average (13% of the gap). That passed our check. Against 9 measured levels in insulators, which are less surely assigned, HSE06 gave a value for 7, and was 0.54 eV off on average (8% of the insulator's calculated gap), mostly too low. That missed our marks, but beat predicting no change between like cases. Against 36 measured valence offsets at insulators, HSE06 was 0.73 eV off on average (36% of their size), mostly too low. That missed our marks, but beat predicting no change between like cases. HSE06's isotropic hyperfine couplings were a median of 22% from 9 measured ones. That missed our marks, but beat predicting no change between like cases. For SiO₂ on strained Si₀.₅Ge₀.₅(001), the HSE06 barrier for electrons from Si₀.₅Ge₀.₅ into amorphous SiO₂, as a mean over its interfaces, is 0.70 eV (23%) under one laboratory's measurement. On SiO₂ on strained Si₀.₅Ge₀.₅(001): The disorder of so small a cell leaves a built-in field of about 0.5 V/nm in the film, in HSE06, which shifts its levels with depth."}], "members": [{"member": "0%: a dangling bond on Si, backed by three Si (a centre of the Pb family), with Si", "note": "The stack was built round an H atom at this site, so a larger passivant may have less room than one that was there as the insulator grew.", "HSE06": -2.51, "HISS": -2.65, "r²SCAN": -2.67}, {"member": "25%: a dangling bond on Si, backed by two Si and one Ge (a centre of the Pb family), with Si₀.₇₅Ge₀.₂₅", "note": "The stack was built round an H atom at this site, so a larger passivant may have less room than one that was there as the insulator grew.", "HSE06": -2.51, "HISS": -2.66, "r²SCAN": -2.67}, {"member": "50%: a dangling bond on Si, backed by two Si and one Ge (a centre of the Pb family), with Si₀.₅Ge₀.₅", "note": "At mid-gap HSE06 has the charge −1 when bare, and 0 with the passivant. The stack was built round an H atom at this site, so a larger passivant may have less room than one that was there as the insulator grew.", "HSE06": -2.43, "HISS": -2.65, "r²SCAN": -2.54}], "agreement": {"margin": 0.05, "all methods": {"on_each_member's_sign": {"agree": 3, "disagree": 0}, "on_each_pair's_order": {"agree": 0, "disagree": 0, "too_close_to_tell": 3}}, "HISS against HSE06": {"on_each_member's_sign": {"agree": 3, "disagree": 0}, "on_each_pair's_order": {"agree": 0, "disagree": 0, "too_close_to_tell": 3}, "mean_difference": -0.17, "mean_absolute_difference_as_percent_of_the_mean_size": 6.8, "mean_absolute_difference_in_changes_between_members_as_percent_of_their_mean_size": 100.0}, "r²SCAN against HSE06": {"on_each_member's_sign": {"agree": 3, "disagree": 0}, "on_each_pair's_order": {"agree": 2, "disagree": 0, "too_close_to_tell": 1}, "mean_difference": -0.143, "mean_absolute_difference_as_percent_of_the_mean_size": 5.8, "mean_absolute_difference_in_changes_between_members_as_percent_of_their_mean_size": 62.5}}}]}